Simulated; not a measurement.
{"formula": "TlSr2OsO6", "space_group": "P1", "property": "electric field gradients and quadrupole couplings", "method": {"name": "r²SCAN", "program": "dft", "known_error": "These runs use the DFT code's usual PAW data, as the ground state did."}, "notes": ["The gradients are for atoms at rest. Vzz is the tensor's principal value of largest size. A coupling is the size of eQVzz/h, for the isotope's tabulated quadrupole moment Q (Stone, IAEA, INDC(NDS)-0833, 2021). A site's number counts its element's sites in the structure's order.", "Spin–orbit coupling is left out, which can move the gradients at and beside Tl and Os. In our tests it moved some heavy elements' by next to nothing, and Bi's in Bi₂Se₃ by over half.", "The gradients are those of the magnetic state, whose order, uneven filling of the orbitals or slight distortion can give a site a gradient or an asymmetry that the structure's symmetry forbids. Where it makes a site's atoms differ, the largest is given. An NQR line leaves out the hyperfine field of that order, which would split it.", "The gradient at Os depends on how its open d shell is filled, which spin–orbit coupling, left out here, can change. In our tests on four salts of Fe with nearly degenerate d orbitals, the splittings were mostly 1.6 to 3 times too large.", "The remaining notes are on the crystal's structure and ground state.", "The ground state's two gaps alone don't show whether spin–orbit coupling has inverted the bands.", "The magnetic orders were compared without spin–orbit coupling, which is strong on Os, and can change which is lowest.", "r²SCAN can choose the wrong magnetic order, or give one to a crystal that really has none."], "caution": "Some of these results are doubtful; see the notes after them.", "values": {"sites": {"Tl1": {"Vzz_1e21_V_per_m2": 18.6, "asymmetry": 0.89}, "Tl2": {"Vzz_1e21_V_per_m2": -16.2, "asymmetry": 0.88}, "Sr1": {"Vzz_1e21_V_per_m2": 10.1, "asymmetry": 0.96, "isotope": "87Sr", "quadrupole_coupling_size_MHz": 74.4, "highest_NQR_line_MHz": 11.4}, "Sr2": {"Vzz_1e21_V_per_m2": -3.94, "asymmetry": 0.3, "isotope": "87Sr", "quadrupole_coupling_size_MHz": 29.1, "highest_NQR_line_MHz": 4.81}, "Sr3": {"Vzz_1e21_V_per_m2": -3.82, "asymmetry": 0.54, "isotope": "87Sr", "quadrupole_coupling_size_MHz": 28.2, "highest_NQR_line_MHz": 4.59}, "Sr4": {"Vzz_1e21_V_per_m2": 1.87, "asymmetry": 0.92, "isotope": "87Sr", "quadrupole_coupling_size_MHz": 13.8, "highest_NQR_line_MHz": 2.14}, "Os1": {"Vzz_1e21_V_per_m2": -15.9, "asymmetry": 0.43, "Vzz_axis": "at 79° to its shortest bond (to O)", "isotope": "189Os", "quadrupole_coupling_size_MHz": 331, "highest_NQR_line_MHz": 171}, "Os2": {"Vzz_1e21_V_per_m2": 8.21, "asymmetry": 0.52, "Vzz_axis": "at 69° to its shortest bond (to O)", "isotope": "189Os", "quadrupole_coupling_size_MHz": 171, "highest_NQR_line_MHz": 89.1}, "O1": {"Vzz_1e21_V_per_m2": 6.96, "asymmetry": 0.21, "isotope": "17O", "quadrupole_coupling_size_MHz": 4.31, "highest_NQR_line_MHz": 1.28}, "O2": {"Vzz_1e21_V_per_m2": 4.19, "asymmetry": 0.98, "isotope": "17O", "quadrupole_coupling_size_MHz": 2.59, "highest_NQR_line_MHz": 0.688}, "O3": {"Vzz_1e21_V_per_m2": 4.93, "asymmetry": 0.67, "isotope": "17O", "quadrupole_coupling_size_MHz": 3.05, "highest_NQR_line_MHz": 0.853}, "O4": {"Vzz_1e21_V_per_m2": -7.05, "asymmetry": 0.88, "isotope": "17O", "quadrupole_coupling_size_MHz": 4.37, "highest_NQR_line_MHz": 1.18}, "O5": {"Vzz_1e21_V_per_m2": 6.89, "asymmetry": 0.08, "isotope": "17O", "quadrupole_coupling_size_MHz": 4.26, "highest_NQR_line_MHz": 1.28}, "O6": {"Vzz_1e21_V_per_m2": -4.41, "asymmetry": 0.98, "isotope": "17O", "quadrupole_coupling_size_MHz": 2.73, "highest_NQR_line_MHz": 0.724}, "O7": {"Vzz_1e21_V_per_m2": -5.46, "asymmetry": 0.7, "isotope": "17O", "quadrupole_coupling_size_MHz": 3.38, "highest_NQR_line_MHz": 0.939}, "O8": {"Vzz_1e21_V_per_m2": -5.11, "asymmetry": 0.41, "isotope": "17O", "quadrupole_coupling_size_MHz": 3.16, "highest_NQR_line_MHz": 0.92}, "O9": {"Vzz_1e21_V_per_m2": 5.94, "asymmetry": 0.7, "isotope": "17O", "quadrupole_coupling_size_MHz": 3.68, "highest_NQR_line_MHz": 1.02}, "O10": {"Vzz_1e21_V_per_m2": -1.95, "asymmetry": 0.99, "isotope": "17O", "quadrupole_coupling_size_MHz": 1.2, "highest_NQR_line_MHz": 0.319}, "O11": {"Vzz_1e21_V_per_m2": 5.5, "asymmetry": 0.28, "isotope": "17O", "quadrupole_coupling_size_MHz": 3.41, "highest_NQR_line_MHz": 1.01}, "O12": {"Vzz_1e21_V_per_m2": -4.08, "asymmetry": 0.56, "isotope": "17O", "quadrupole_coupling_size_MHz": 2.53, "highest_NQR_line_MHz": 0.719}}}, "structure": {"cell": {"a": 5.819, "b": 6.024, "c": 10.361, "alpha": 74.14, "beta": 89.49, "gamma": 62.23}, "sites": [["Tl", "1a", 0, 0, 0], ["Tl", "1a", 0.4726, 0.0559, 0.4208], ["Sr", "1a", 0.1177, 0.7036, 0.3837], ["Sr", "1a", 0.3385, 0.3051, 0.0439], ["Sr", "1a", 0.5529, 0.862, 0.7819], ["Sr", "1a", 0.8513, 0.2776, 0.6301], ["Os", "1a", 0.2003, 0.5723, 0.7077], ["Os", "1a", 0.6375, 0.6567, 0.1995], ["O", "1a", 0.0082, 0.8068, 0.816], ["O", "1a", 0.1363, 0.3035, 0.8119], ["O", "1a", 0.2304, 0.8599, 0.5873], ["O", "1a", 0.3311, 0.924, 0.2441], ["O", "1a", 0.3934, 0.3374, 0.5981], ["O", "1a", 0.4388, 0.4885, 0.2147], ["O", "1a", 0.4759, 0.8599, 0.0159], ["O", "1a", 0.5211, 0.4451, 0.816], ["O", "1a", 0.7595, 0.897, 0.1961], ["O", "1a", 0.8052, 0.4769, 0.3745], ["O", "1a", 0.8695, 0.7015, 0.5958], ["O", "1a", 0.901, 0.4538, 0.1248]], "relaxed_in": "r²SCAN", "starting_structure": "a calculated one from the Alexandria database"}, "ground_state": {"method": "r²SCAN", "program": "dft", "energy_above_hull_meV_per_atom": 66, "magnetic_order": "ferromagnetic", "kind_of_order_is_decided_in_this_method": false}, "notes_on_the_results": {"notes": ["By Löwdin's projections in the DFT code, Os1's d orbitals hold 5.60 electrons, and dxy + dx²−y² − (dxz + dyz)/2 − dz² is −0.37, with z along the axis of Vzz; Os2's d orbitals hold 5.42 electrons, and dxy + dx²−y² − (dxz + dyz)/2 − dz² is +0.05, with z along the axis of Vzz. These counts move charge from anions to cations, so they compare only between sites with like neighbours, and to about 0.03 electron. A positive imbalance makes Vzz more positive, but uneven p orbitals, which aren't counted, often outweigh it.", "We haven't compared a gradient at Tl1, Tl2, Os1 and Os2 with measurement, so the known error doesn't cover it.", "Where the asymmetry is near 1, Vzz's sign and axis say little.", "The remaining notes are on the crystal's structure and ground state.", "The crystal's relaxation began in space group R3 with 10 atoms in the primitive cell, and didn't keep that symmetry.", "The magnetic order is undecided, since the lowest states are too close to rank with confidence.", "Without a U, the gap in r²SCAN of a compound with moments on an open d shell can be several times too narrow."]}, "run_times": {"this_property": ["r²SCAN single point with electric field gradients (40 atoms, 72 k-points, spin-polarised): 6.4 min on 16 vCPUs (Intel Xeon).", "r²SCAN single point (40 atoms, 72 k-points, spin-polarised): 8.0 min on 16 vCPUs (Intel Xeon).", "Together these used 3.8 vCPU-hours."]}}